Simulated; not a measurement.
{"formula": "NaP15", "space_group": "P-1", "property": "point defect", "of": {"defect": "Ge on P's site", "site": ["P", "2i", 0.3382, 0.6885, 0.9326]}, "method": {"name": "DD-RSH-CAM supercell at one k-point, with the atoms held where r²SCAN+rVV10 left them after a search in PBEsol, and corrected for its size", "program": "VASP 6.6.1, with our DFT code for the band gap and the permittivities, and pydefect 0.10.1 for the correction", "known_error": "Four deep acceptors' levels were 0.4 to 1.2 eV deeper than measured."}, "notes": ["Only the nearest neighbours are listed, so longer bonds may be left out.", "The remaining notes are on the crystal's structure and ground state.", "The gap in r²SCAN+rVV10 is typically 20 to 30% too narrow, by our tests."], "values": {"host_band_gap_eV": 2.19, "stable_charges": [1, 0, -1], "transition_levels": [{"charges": "+1/0", "above_valence_band_eV": 0.53, "below_conduction_band_eV": 1.66}, {"charges": "0/-1", "above_valence_band_eV": 0.92, "below_conduction_band_eV": 1.27}]}, "structure": {"cell": {"a": 6.965, "b": 9.101, "c": 11.546, "alpha": 92.58, "beta": 100.03, "gamma": 106.96}, "sites": [["Na", "2i", 0.2109, 0.2113, 0.4985], ["P", "2i", 0.0122, 0.3392, 0.9037], ["P", "2i", 0.0221, 0.4446, 0.3361], ["P", "2i", 0.0193, 0.9013, 0.1614], ["P", "2i", 0.1073, 0.9133, 0.3515], ["P", "2i", 0.1054, 0.758, 0.7959], ["P", "2i", 0.2147, 0.5945, 0.2312], ["P", "2i", 0.2582, 0.4796, 0.6703], ["P", "2i", 0.2859, 0.8635, 0.6662], ["P", "2i", 0.3074, 0.9883, 0.0942], ["P", "2i", 0.3119, 0.4533, 0.8631], ["P", "2i", 0.3382, 0.6885, 0.9326], ["P", "2i", 0.3487, 0.8082, 0.3556], ["P", "2i", 0.3765, 0.2377, 0.1354], ["P", "2i", 0.4656, 0.0804, 0.7726], ["P", "2i", 0.4937, 0.7152, 0.6716]], "relaxed_in": "r²SCAN+rVV10", "starting_structure": "a calculated one from the Materials Project"}, "ground_state": {"method": "r²SCAN+rVV10", "program": "our DFT code", "energy_above_hull_meV_per_atom": 0, "magnetic_order": "none"}, "notes_on_the_results": {"notes": ["Charges from +1 to −1 were calculated, in a supercell of 64 atoms whose images lie 9.7 Å apart. There, at one mean-value k-point, away from Γ, VASP relaxed eleven defect structures with PBEsol, and then, with r²SCAN+rVV10, the best at each charge that the defect held. A relaxation stops, often at its first step in the second functional, once it is predicted to gain under 4 meV more in the first or 8 meV in the second, and that gain is counted. One that runs out of steps may have up to 50 meV left. The size correction (after Kumagai and Oba) uses a static permittivity of 7.7 to 11.4 by axis. Of three sites it is on the one that is lowest at a charge of −1, by 0.09 and 0.13 eV in PBEsol. Its other charges were started only there, and on another site its levels may differ. Of the 15 sites that P has, only three were calculated.", "VASP then ran DD-RSH-CAM on three of the defect's structures and on the perfect cell, with the atoms held. Those are the states that were stable in r²SCAN or might become so, and the hybrid hasn't tested any other charge. The valence-band top is the perfect cell's highest level, moved by r²SCAN's step from its k-point to the true top, and the gap of 2.2 eV is DD-RSH-CAM's by our DFT code. DD-RSH-CAM's share of exact exchange falls from 100% at short range to 13% at long range, which is the inverse of the crystal's electronic permittivity, and is half way between at 0.4 Å.", "As the Fermi level rises through the gap, the defect's charge goes from +1 to 0, then −1. (+1/0) lies 0.53 eV above the valence-band top and 1.66 eV below the conduction-band bottom. (0/−1) lies 0.92 eV above the valence-band top and 1.27 eV below the conduction-band bottom.", "Counting from the valence-band top, the study from r²SCAN+rVV10's energies, in HSE06's gap of 2.0 eV, has (+1/−1) at 0.63 eV. That puts (+1/−1) 1.41 eV below HSE06's conduction-band bottom.", "At a charge of −1, it has 3 P at 2.38 to 2.49 Å, where P had 3 P at 2.20 to 2.31 Å, and lies 0.3 Å off the site. At a charge of 0, with one unpaired electron and 35% of the atoms' spin on one Ge, it has 3 P at 2.38 to 2.43 Å, where P had 3 P at 2.20 to 2.31 Å, and lies 0.4 Å off the site. At a charge of +1, it has 5 P at 2.39 to 2.88 Å, where P had 3 P at 2.20 to 2.31 Å, and lies 0.5 Å off the site."]}, "run_times": {"this_property": ["Our DFT code, r²SCAN DFPT permittivity and Born charges with their ground state (32 atoms, 24 k-points, further k-points of its own for the field's response): 4.5 min on 16 vCPUs (Intel Xeon).", "Our DFT code, RPA@r²SCAN dielectric matrix at one q-point with its ground state (32 atoms, 2 k-points, 2,861 empty bands, 100 eV screening cutoff): 5.0 min on 16 vCPUs (Intel Xeon).", "Our DFT code, DD-RSH-CAM single point (32 atoms, 18 k-points): 3.1 min on 32 vCPUs (Intel Xeon).", "Our DFT code, DD-RSH-CAM's screened stand-in single point with band energies (32 atoms, 18 k-points, bands at 4 k-points): 4.5 min on 32 vCPUs (Intel Xeon).", "Our DFT code, r²SCAN single point, 2 runs (32 atoms): 8 s (18 k-points) and 24 s (72 k-points) on 16 vCPUs (AMD EPYC).", "Our DFT code, r²SCAN single point with band energies, 3 runs (32 atoms, 18 k-points): from 15 s (bands at 30 k-points) to 31 s (bands at 96 k-points) on 16 vCPUs (AMD EPYC), summing to 71 s.", "Our DFT code, HSE06 single point with band energies (32 atoms, 18 k-points, bands at 5 k-points): 4.5 min on 32 vCPUs (Intel Xeon).", "Our DFT code, r²SCAN single point with band energies (32 atoms, 30 k-points, bands at 4 k-points): 16 s on 16 vCPUs (Intel Xeon).", "Our DFT code, r²SCAN DFPT Γ-point phonons, permittivity and Born charges with their ground state (32 atoms, 24 k-points, further k-points of its own for the field's response): 4.3 min on 16 vCPUs (Intel Xeon).", "pydefect, finite-size charge corrections, 12 runs: 2 to 3 s each on 4 vCPUs (AMD EPYC), summing to 31 s.", "Its runs, timed or not, include those on the perfect crystal, and the semilocal search for the defect's structures."]}}